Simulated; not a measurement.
{"formula": "Cs2CdH4", "space_group": "Pnma", "property": "relaxed structure and formation energy", "method": {"name": "r²SCAN", "program": "dft", "known_error": "On compounds other than oxides and halides in our tests, it missed measured formation enthalpies by 0.06 eV per atom and volumes by 1.6% on average. Its competing phases and elements may have used any of our builds. Put on one zero, their energies agreed within 0.13 meV per atom in nine of ten, but about one magnetic run in fifty ended in another state."}, "notes": ["A learned potential took the relaxation's first steps, and DFT finished it. No distortion of lower symmetry was looked for, except any that an order of spins or orbitals brings, so the crystal may be unstable against one.", "The hull is built from a list of measured and predicted phases of these elements, in the same method. Most of those were relaxed by a learned potential and then loosely by DFT, which in a few left the potential's cell as it was.", "The formation energy leaves out zero-point energy, which matters with so much hydrogen.", "A label such as Cs1 counts that element's sites, in the structure's order.", "The formation energy is relative to bcc Cs, hcp Cd and H₂ molecules.", "Our list of phases has no other structure of this formula, so none was compared.", "The gap in r²SCAN is typically 20 to 30% too narrow, by our tests."], "values": {"formation_energy_eV_per_atom": -0.262, "energy_above_hull_meV_per_atom": 0, "cohesive_energy_eV_per_atom": 1.94, "band_gap_eV": 4.23, "gap_is_direct": false, "least_direct_gap_eV": 4.28, "density_g_per_cm3": 3.86, "volume_Å3_per_atom": 23.51, "magnetic_order": "none", "dimensions_of_bonding": 3, "is_polar": false, "nearest_neighbours_Å": {"Cd–H": 1.83, "Cs–H": 3.08}, "neighbours": {"Cs1": "9 H at 3.08 to 3.44 Å", "Cs2": "11 H at 3.25 to 3.77 Å and 2 Cd at 3.71 and 3.78 Å (Cd–Cs–Cd 102°)", "Cd": "4 H (3 at 1.83 and 1 at 1.84 Å) [CdH₄ tetrahedron]", "H1": "1 Cd at 1.84 Å and 5 Cs at 3.15 to 3.65 Å", "H2": "1 Cd at 1.83 Å and 5 Cs at 3.25 to 3.77 Å", "H3": "1 Cd at 1.83 Å and 5 Cs at 3.08 to 3.55 Å"}, "lowest_mixture_of_other_formulas": [{"formula": "Cs3CdH5", "space_group": "I4/mcm", "share_of_atoms": 0.846, "formation_energy_eV_per_atom": -0.268, "structure_is_from": "the Materials Project"}, {"formula": "H2", "share_of_atoms": 0.102}, {"formula": "CsCd13", "space_group": "Fm-3c", "share_of_atoms": 0.053, "formation_energy_eV_per_atom": -0.087, "structure_is_from": "the Materials Project"}], "energy_above_that_mixture_meV_per_atom": -32}, "structure": {"cell": {"a": 8.782, "b": 6.522, "c": 11.495}, "sites": [["Cs", "4c", 0.0169, 0.25, 0.1887], ["Cs", "4c", 0.3369, 0.25, 0.9062], ["Cd", "4c", 0.2596, 0.25, 0.5825], ["H", "4c", 0.1935, 0.25, 0.4305], ["H", "4c", 0.4672, 0.25, 0.5937], ["H", "8d", 0.1826, 0.0198, 0.6526]], "relaxed_in": "r²SCAN", "before_relaxation": {"source": "a calculated one from the Open Quantum Materials Database", "space_group": "Pnma", "cell": {"a": 8.639, "b": 6.412, "c": 11.284}, "sites": [["Cs", "4c", 0.0168, 0.25, 0.1877], ["Cs", "4c", 0.3364, 0.25, 0.9071], ["Cd", "4c", 0.2581, 0.25, 0.5839], ["H", "4c", 0.1884, 0.25, 0.4287], ["H", "4c", 0.4705, 0.25, 0.5962], ["H", "8d", 0.1804, 0.014, 0.6556]]}}, "notes_on_the_results": {"notes": ["The relaxed crystal is itself among the listed phases, one built by analogy with a form of Cs₂ZnH₄.", "No moments survive from a start with parallel spins.", "The band gap is indirect, from a point near k = (0, 0.2, 0.33) to a point near k = (0, 0.36, 0.01). At their nearest, the two edges' k-points lie 0.23 Å⁻¹ apart. The least direct gap lies at the zone-boundary point k = (0, 0.5, 0.5). Here k is in the reciprocal axes of the conventional cell."]}, "run_times": {"relaxation_and_ground_state": ["The learned potential PET-MAD, first guess at the structure, which DFT may not use (28 atoms): 10 s on 4 vCPUs (AMD EPYC).", "r²SCAN single point (28 atoms, 18 k-points, spin-polarised): 39 s on 4 vCPUs (Intel Xeon).", "r²SCAN single point (28 atoms, 72 k-points): 11 s on 16 vCPUs (AMD EPYC).", "r²SCAN relaxation (28 atoms, 18 k-points, 5 steps): 8 s on 16 vCPUs (AMD EPYC).", "r²SCAN single point with band energies, 3 runs (28 atoms, 18 k-points): from 9 s (bands at 37 k-points) to 16 s (bands at 56 k-points) on 16 vCPUs, summing to 36 s.", "Together these used 18 vCPU-minutes."]}}